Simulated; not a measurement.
{"material": "amorphous SiO₂/largely crystalline HfO₂ with an oxide layer of C, at 3.6×10¹⁴ cations/cm²", "family": "thinner and thicker dipole layers between amorphous silica and largely crystalline hafnia", "design": {"dopant": "C", "codopant": null, "share": 50, "cations": 4}, "added_cations_1e14_per_cm2": {"C": 3.63}, "method": "Learned potentials made this structure. NEP89 quenched the two films, and PET-MAD relaxed them, and then, with every mass set to 25 u, melted the middle of the stack at 5000 K, held it at 3200 K for 4.5 ps, cooled it to 1400 K in 9 ps and then to 100 K, and relaxed it. r²SCAN at 500 eV (PAW, Γ point, dipole correction) then relaxed it for up to 12 steps, towards 0.12 eV/Å. Atoms tagged 0 stayed where the potentials put them, and those tagged 2 moved as one body. The undoped stacks' and crystalline oxides' values were calculated beforehand in the DFT code, with the same PAW files. A threshold shift is the vacuum step of a blank, which is the same stack with a layer of HfO₂, less this stack's. In trials with C alone, at eight cations a cell, no chain of bonds joined the silica to the hafnia in 12 of 16 cells. The shift of such a cell is that of two separate faces with the oxide between them, and not of a bonded gate stack. About half of the carbon was free CO₂. The blank's layer has as many cations as this one. What HSE06 adds to the blank is taken from a blank with eight. No cell was tested for whether bonds still join the silica to the hafnia.", "check_against_measurements": "At this dose the method failed its check. With La, Al and Y, mean shifts from the blank were 0.165 V off, where predicting no shift gives 0.166, though the three came out in the measured order. From the stack with no layer, which wasn't the check's zero, they were 0.05 V off. The measured values were interpolated or scaled from other doses, and the other elements and quantities are unchecked at this one. No measured shift was compared for C.", "limits": "There is no silicon channel, gate metal or fixed charge, and the layer was put at the interface by hand. The potentials have no explicit long-range electrostatics. PET-MAD's energies favour large dipoles more than r²SCAN's do, so it probably exaggerates differences between layers. The slab's free faces can set its gap. The melt's height is fixed by an assumed volume for each oxide, which the added thickness mostly repeats.", "note": "This is one small glass. Its step scatters from glass to glass by 0.6 to 1.2 V, depending on the layer, so only the mean of many is a prediction. A state's shares are as the DFT code divides it among the atoms, and another division would give other shares.", "zero_of_the_shifts": "The blank only adds HfO₂ to HfO₂, which should shift nothing, yet its vacuum step lies 0.21 ± 0.05 V from that of the stack with no layer, for an unknown cause. So the zero of these shifts is unsure by about that much, and those from the blank were mostly more negative than the measured ones.", "r2SCAN": {"vacuum_step_hafnia_less_silica_eV": -0.129, "slab_gap_eV": 3.79, "highest_filled_state_shares": {"O": 0.94, "Si": 0.0, "Hf": 0.06, "C": 0.0}, "lowest_empty_state_shares": {"O": 0.62, "Si": 0.34, "Hf": 0.02, "C": 0.02}, "threshold_shift_V": -1.122, "largest_force_left_eV_per_angstrom": 0.381, "dopants": {"C": {"effective_coordination_number": 2.0, "oxygen_bond_angstrom": 1.161, "share_of_its_oxygens_on_Si": 0.0, "share_of_its_oxygens_on_Hf": 0.12}}, "Si_O_Si_bridges": 46, "oxygens_on_one_Si": 4, "O_O_bonds": 0}, "structure_from_the_learned_potentials": {"cell_angstrom": [10.5, 10.5, 28.0], "elements": "O O Si O O O O O O Si Si Si Si O O Si O Si O O O Si Si O O Si O O Si O O O O Si O Si Si O O Si O O O O O O O O Si O O O Si O O O O Si Si Si Si O Si Si O O O O O Si O O Hf O O Hf O Hf Hf O O O Hf Hf O O Hf O Hf O Hf O O O Hf O Hf O O O O O Hf O O O O O O O O O O O O O O O O Hf O O Hf Hf O O O Hf O O Hf Hf O O O Hf O O Hf Hf O Hf Hf Hf C C O C O O O C O O O O", "tags": "110010010100100011101110111010101001111001101001011001010110000100111010212121212121211122222212111112212222111211112111111211222211222212212122111111111111", "positions_angstrom": [[9.805, 2.349, 10.157], [4.389, 8.886, 9.642], [0.344, 5.976, 6.04], [9.718, 9.804, 5.228], [4.024, 3.189, 15.017], [4.152, 6.838, 7.727], [7.251, 0.693, 5.112], [2.42, 5.049, 9.357], [0.529, 8.757, 7.347], [7.313, 9.015, 10.859], [0.458, 9.596, 8.719], [3.5, 6.407, 6.3], [5.574, 4.456, 11.894], [6.832, 5.11, 6.59], [0.654, 3.058, 7.771], [5.507, 4.121, 6.458], [7.029, 10.094, 9.647], [9.953, 9.641, 11.499], [7.639, 5.439, 8.948], [6.113, 8.684, 7.732], [1.878, 2.05, 10.244], [5.084, 2.948, 9.379], [6.955, 6.22, 10.167], [4.323, 5.068, 5.843], [0.757, 8.778, 11.964], [2.133, 8.951, 11.1], [4.661, 5.052, 13.062], [5.189, 3.599, 7.966], [0.617, 2.08, 9.163], [5.562, 2.706, 5.586], [6.938, 5.295, 11.513], [8.28, 10.356, 7.316], [4.726, 1.362, 11.629], [6.818, 10.139, 7.999], [4.544, 0.043, 5.196], [3.318, 1.261, 10.632], [4.628, 4.664, 14.674], [5.916, 8.741, 11.71], [9.799, 9.526, 9.862], [5.759, 1.071, 5.75], [3.595, 9.379, 7.347], [5.342, 6.621, 10.23], [6.498, 2.409, 9.958], [9.48, 6.137, 6.969], [4.066, 1.686, 9.255], [8.721, 3.647, 7.32], [3.735, 7.748, 5.338], [1.717, 8.915, 9.537], [0.486, 8.895, 5.713], [7.722, 1.193, 11.749], [7.743, 7.605, 10.186], [1.92, 6.02, 6.517], [4.563, 8.34, 8.151], [6.3, 3.137, 12.586], [1.916, 9.595, 5.268], [4.685, 3.998, 10.602], [0.292, 7.362, 5.143], [4.72, 7.966, 10.919], [6.289, 1.882, 11.492], [8.717, 0.44, 5.844], [3.476, 9.358, 5.718], [0.119, 4.393, 5.561], [10.071, 3.192, 6.555], [9.242, 1.916, 11.675], [9.642, 1.796, 5.843], [0.574, 0.648, 8.343], [3.248, 7.845, 11.601], [2.768, 10.422, 11.339], [3.656, 5.731, 15.348], [8.234, 5.179, 7.457], [8.479, 9.195, 11.981], [5.866, 0.78, 7.346], [6.69, 5.848, 21.361], [9.163, 3.055, 12.812], [4.941, 6.962, 21.07], [4.924, 7.824, 19.053], [6.689, 4.475, 22.833], [10.071, 5.302, 17.359], [1.443, 3.185, 22.461], [6.702, 8.682, 18.748], [3.192, 4.476, 22.832], [7.042, 3.409, 17.931], [8.442, 8.435, 22.457], [3.207, 5.61, 17.29], [1.444, 9.69, 20.874], [3.243, 8.775, 18.834], [7.145, 1.464, 17.216], [6.582, 1.215, 19.264], [3.19, 5.848, 21.358], [3.191, 9.725, 22.833], [10.191, 0.602, 21.357], [10.191, 4.478, 22.834], [3.191, 2.035, 22.887], [6.691, 7.284, 22.886], [0.022, 10.495, 17.595], [1.443, 4.439, 20.877], [6.524, 5.297, 17.387], [10.0, 8.851, 18.804], [2.15, 3.878, 17.376], [1.298, 6.424, 17.222], [0.372, 6.097, 9.623], [8.439, 4.44, 20.878], [8.442, 3.184, 22.46], [8.307, 6.442, 17.371], [10.191, 2.036, 22.885], [3.19, 7.284, 22.883], [4.941, 1.713, 21.07], [10.191, 7.287, 22.885], [1.254, 3.964, 14.266], [3.191, 6.254, 19.256], [10.465, 1.044, 19.286], [8.44, 9.689, 20.873], [6.207, 9.999, 15.92], [9.15, 4.533, 15.672], [1.29, 9.088, 17.093], [6.635, 6.078, 19.304], [8.441, 6.964, 21.069], [8.707, 0.279, 16.959], [5.041, 6.771, 17.335], [3.312, 2.339, 16.675], [3.27, 2.171, 19.129], [1.458, 1.472, 17.215], [7.98, 3.657, 14.399], [6.691, 0.599, 21.36], [3.594, 8.818, 14.545], [7.445, 2.13, 15.34], [10.19, 9.728, 22.826], [1.442, 8.435, 22.457], [4.941, 9.686, 20.876], [1.443, 1.716, 21.07], [8.379, 7.686, 19.031], [1.209, 2.637, 18.945], [4.942, 4.437, 20.875], [6.692, 2.034, 22.886], [6.692, 9.726, 22.832], [4.942, 8.432, 22.459], [4.666, 4.2, 17.734], [8.441, 1.715, 21.069], [3.191, 0.599, 21.361], [1.407, 7.907, 18.681], [1.441, 6.964, 21.068], [5.218, 2.713, 19.118], [10.19, 5.85, 21.361], [4.942, 3.184, 22.459], [3.381, 9.87, 14.95], [1.235, 4.275, 13.151], [10.146, 6.332, 19.243], [6.922, 9.23, 15.407], [10.21, 0.647, 12.034], [3.175, 0.456, 15.32], [1.229, 4.58, 12.035], [1.398, 5.572, 9.495], [7.605, 8.461, 14.898], [6.231, 4.778, 15.198], [10.16, 3.707, 18.41], [5.058, 1.609, 17.279]]}, "structure_after_r2SCAN": {"cell_angstrom": [10.5, 10.5, 28.0], "elements": "O O Si O O O O O O Si Si Si Si O O Si O Si O O O Si Si O O Si O O Si O O O O Si O Si Si O O Si O O O O O O O O Si O O O Si O O O O Si Si Si Si O Si Si O O O O O Si O O Hf O O Hf O Hf Hf O O O Hf Hf O O Hf O Hf O Hf O O O Hf O Hf O O O O O Hf O O O O O O O O O O O O O O O O Hf O O Hf Hf O O O Hf O O Hf Hf O O O Hf O O Hf Hf O Hf Hf Hf C C O C O O O C O O O O", "tags": "110010010100100011101110111010101001111001101001011001010110000100111010212121212121211122222212111112212222111211112111111211222211222212212122111111111111", "positions_angstrom": [[9.741, 2.341, 10.052], [4.378, 8.878, 9.638], [0.344, 5.976, 6.04], [9.718, 9.804, 5.228], [3.946, 3.448, 14.648], [4.152, 6.838, 7.727], [7.251, 0.693, 5.112], [2.101, 5.396, 9.645], [0.529, 8.757, 7.347], [7.291, 9.058, 10.866], [0.458, 9.596, 8.719], [3.5, 6.407, 6.3], [5.521, 4.547, 11.719], [6.832, 5.11, 6.59], [0.654, 3.058, 7.771], [5.507, 4.121, 6.458], [7.015, 10.121, 9.641], [9.927, 9.702, 11.492], [7.656, 5.497, 8.921], [6.113, 8.684, 7.732], [1.844, 2.102, 10.23], [5.031, 2.907, 9.341], [6.981, 6.27, 10.142], [4.323, 5.068, 5.843], [0.723, 8.843, 11.976], [2.099, 8.963, 11.11], [4.626, 5.327, 12.764], [5.189, 3.599, 7.966], [0.595, 2.086, 9.144], [5.562, 2.706, 5.586], [6.978, 5.273, 11.422], [8.28, 10.356, 7.316], [4.651, 1.406, 11.605], [6.818, 10.139, 7.999], [4.544, 0.043, 5.196], [3.268, 1.287, 10.612], [4.558, 4.924, 14.364], [5.895, 8.77, 11.704], [9.79, 9.556, 9.854], [5.759, 1.071, 5.75], [3.595, 9.379, 7.347], [5.357, 6.641, 10.236], [6.436, 2.383, 9.937], [9.48, 6.137, 6.969], [4.008, 1.653, 9.21], [8.721, 3.647, 7.32], [3.735, 7.748, 5.338], [1.685, 8.864, 9.543], [0.486, 8.895, 5.713], [7.655, 1.252, 11.758], [7.746, 7.658, 10.19], [1.92, 6.02, 6.517], [4.563, 8.34, 8.151], [6.177, 3.237, 12.494], [1.916, 9.595, 5.268], [4.615, 4.022, 10.475], [0.292, 7.362, 5.143], [4.701, 7.975, 10.934], [6.218, 1.929, 11.492], [8.717, 0.44, 5.844], [3.476, 9.358, 5.718], [0.119, 4.393, 5.561], [10.071, 3.192, 6.555], [9.173, 1.974, 11.582], [9.642, 1.796, 5.843], [0.574, 0.648, 8.343], [3.228, 7.882, 11.612], [2.708, 10.447, 11.289], [3.547, 5.98, 14.979], [8.234, 5.179, 7.457], [8.453, 9.26, 11.979], [5.866, 0.78, 7.346], [6.621, 6.084, 20.937], [9.131, 3.225, 12.568], [4.872, 7.198, 20.646], [4.87, 8.088, 18.638], [6.619, 4.711, 22.409], [10.051, 5.572, 16.981], [1.373, 3.421, 22.037], [6.647, 8.935, 18.274], [3.123, 4.712, 22.408], [6.919, 3.63, 17.542], [8.372, 8.671, 22.033], [3.124, 5.881, 16.923], [1.374, 9.926, 20.451], [3.202, 9.057, 18.39], [7.021, 1.655, 16.826], [6.509, 1.447, 18.85], [3.12, 6.084, 20.935], [3.121, 9.961, 22.409], [10.122, 0.838, 20.933], [10.122, 4.714, 22.41], [3.122, 2.271, 22.464], [6.622, 7.52, 22.462], [-0.106, 10.772, 17.168], [1.373, 4.675, 20.454], [6.453, 5.543, 17.027], [9.921, 9.123, 18.371], [2.021, 4.17, 16.989], [1.247, 6.74, 16.822], [-0.047, 6.104, 10.199], [8.37, 4.676, 20.454], [8.372, 3.42, 22.037], [8.25, 6.644, 16.986], [10.122, 2.272, 22.461], [3.121, 7.52, 22.46], [4.872, 1.949, 20.647], [10.122, 7.523, 22.461], [1.145, 3.021, 14.353], [3.132, 6.543, 18.856], [10.348, 1.297, 18.871], [8.37, 9.925, 20.449], [6.078, 10.259, 15.44], [9.191, 4.826, 15.253], [1.228, 9.415, 16.688], [6.559, 6.36, 18.902], [8.371, 7.2, 20.646], [8.566, 0.456, 16.524], [4.978, 7.015, 16.93], [3.176, 2.597, 16.31], [3.174, 2.451, 18.677], [1.341, 1.742, 16.845], [7.938, 3.96, 14.083], [6.621, 0.835, 20.937], [3.324, 8.902, 14.694], [7.444, 2.436, 15.022], [10.121, 9.964, 22.403], [1.373, 8.671, 22.033], [4.871, 9.922, 20.452], [1.373, 1.952, 20.646], [8.317, 7.94, 18.616], [1.096, 2.893, 18.561], [4.873, 4.673, 20.452], [6.622, 2.27, 22.463], [6.622, 9.962, 22.408], [4.872, 8.668, 22.036], [4.564, 4.453, 17.35], [8.371, 1.951, 20.646], [3.121, 0.835, 20.938], [1.346, 8.226, 18.265], [1.371, 7.2, 20.645], [5.14, 2.954, 18.699], [10.121, 6.086, 20.938], [4.873, 3.42, 22.035], [3.142, 10.019, 14.892], [1.339, 3.63, 13.377], [10.095, 6.616, 18.835], [6.734, 9.333, 15.144], [10.154, 0.726, 11.988], [3.022, 0.68, 14.978], [1.547, 4.222, 12.401], [1.03, 5.747, 9.93], [7.343, 8.422, 14.806], [6.163, 5.044, 14.872], [10.064, 3.98, 18.037], [4.947, 1.84, 16.862]]}, "run_times": ["melt and quench of 2 cells with the learned potential PET-MAD, 64 runs (156 atoms): 2,138 to 4,787 s each on 4 vCPUs (AMD EPYC, Intel Xeon).", "r²SCAN relaxation, 121 runs (156 atoms): 128 to 679 s each on 16 vCPUs (AMD EPYC, Intel Xeon).", "HSE06 single point, 3 runs (156 atoms): 426 to 552 s each on 16 vCPUs (AMD EPYC)."]}